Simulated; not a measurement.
{"formula": "BaMg2Al2N4", "space_group": "Cm", "property": "Seebeck coefficient against doping and temperature", "of": {"carriers": "electrons"}, "method": {"name": "Boltzmann equation at a constant relaxation time, on HSE06's bands with spin–orbit coupling, as our own script fitted them to its levels and r²SCAN's", "program": "The DFT code and BoltzTraP2 26.3.1", "known_error": "In our only tests with gaps over 1 eV in r²SCAN, on three oxides and TiCoSb, whose gaps reach 2.2 eV, it fell short of all 14 measured coefficients, typically by a third."}, "notes": ["BoltzTraP2 interpolated the bands from 615 k-points that symmetry leaves distinct, and misses further points near the edges by about 1 meV.", "Each mass is that of one parabolic band with as many electrons and the same conductivity or Seebeck coefficient.", "The values without an axis are for grains of all orientations side by side. In so low a symmetry the axes are the conductivity's principal ones, which are found anew at each doping and temperature.", "While one sign of carrier conducts, the coefficient depends on how the relaxation time changes with energy, and not on its length. The second set of values has scattering in proportion to the density of states, which in doped crystals missed measurements by more, nearly always falling short, and sometimes had the wrong sign.", "The highest power factor is sought among the dopings of 10¹⁷ to 10²¹ per cm³ that give the coefficient the carriers' own sign, and leave the Fermi level within 0.5 eV of the gap.", "Doping only moves the Fermi level in the static crystal's bands, which is crude at 10²¹ per cm³. Phonon drag and polarons are left out, and whether the crystal can be so doped or so heated isn't calculated.", "The remaining notes are on the crystal's structure and ground state.", "The gap in r²SCAN is typically 20 to 30% too narrow, by our tests."], "caution": "The crystal's structure or ground state is in some doubt; see the notes after the results.", "values": {"net_doping_per_cm3": [1e+18, 1e+19, 1e+20, 1e+21], "seebeck_coefficient_microvolt_per_K": {"300 K": [-499, -303, -128, -38], "600 K": [-593, -396, -207, -70], "900 K": [-650, -452, -259, -98]}, "seebeck_coefficient_with_scattering_by_density_of_states_microvolt_per_K": {"300 K": [-451, -257, -91, -27], "600 K": [-539, -342, -157, -50], "900 K": [-594, -396, -206, -72]}, "seebeck_coefficient_by_axis_microvolt_per_K": {"best conducting": {"300 K": [-498, -302, -127, -37], "600 K": [-593, -396, -208, -69], "900 K": [-650, -452, -259, -95]}, "second": {"300 K": [-492, -297, -122, -41], "600 K": [-585, -387, -200, -77], "900 K": [-645, -447, -257, -108]}, "third": {"300 K": [-514, -317, -136, -39], "600 K": [-602, -405, -213, -73], "900 K": [-657, -459, -264, -103]}}, "conductivity_over_relaxation_time_1e18_per_ohm_m_s": {"300 K": [0.043, 0.43, 4.3, 39], "600 K": [0.042, 0.42, 4.2, 39], "900 K": [0.041, 0.41, 4.1, 38]}, "conductivity_over_relaxation_time_by_axis_1e18_per_ohm_m_s": {"best conducting": {"300 K": [0.1, 1.0, 9.9, 91], "600 K": [0.098, 0.98, 9.7, 90], "900 K": [0.095, 0.95, 9.4, 88]}, "second": {"300 K": [0.017, 0.17, 1.6, 13], "600 K": [0.016, 0.16, 1.5, 14], "900 K": [0.015, 0.15, 1.4, 14]}, "third": {"300 K": [0.013, 0.13, 1.4, 12], "600 K": [0.013, 0.14, 1.4, 12], "900 K": [0.014, 0.14, 1.4, 13]}}, "fermi_level_above_the_conduction_band_bottom_eV": {"300 K": [-0.09, -0.02, 0.06, 0.31], "600 K": [-0.23, -0.1, 0.03, 0.3], "900 K": [-0.39, -0.21, -0.02, 0.29]}, "conductivity_mass_in_electron_masses": {"300 K": [0.65, 0.65, 0.66, 0.72], "600 K": [0.67, 0.67, 0.67, 0.73], "900 K": [0.69, 0.69, 0.69, 0.74]}, "seebeck_mass_in_electron_masses": {"300 K": [1.0, 1.0, 1.1, 1.3], "600 K": [1.1, 1.1, 1.1, 1.2], "900 K": [1.1, 1.1, 1.1, 1.2]}, "highest_power_factor_over_relaxation_time_1e10_W_per_m_K2_s": {"300 K": 7.0, "600 K": 22, "900 K": 39}, "doping_at_that_power_factor_per_cm3": {"300 K": 1e+20, "600 K": 4e+20, "900 K": 6e+20}, "seebeck_coefficient_at_that_power_factor_microvolt_per_K": {"300 K": -128, "600 K": -112, "900 K": -133}, "gap_of_these_bands_eV": 3.34}, "structure": {"cell": {"a": 11.581, "b": 3.387, "c": 8.254, "beta": 134.47}, "sites": [["Ba", "2a", 0, 0, 0], ["Mg", "2a", 0.1838, 0, 0.8214], ["Mg", "2a", 0.3785, 0, 0.5513], ["Al", "2a", 0.6459, 0, 0.4567], ["Al", "2a", 0.8155, 0, 0.1887], ["N", "2a", 0.2256, 0, 0.6176], ["N", "2a", 0.4151, 0, 0.2161], ["N", "2a", 0.6161, 0, 0.8714], ["N", "2a", 0.7601, 0, 0.357]], "relaxed_in": "r²SCAN", "starting_structure": "a calculated one, made by putting other elements into a structure from the Materials Project or the Crystallography Open Database and relaxing it with the learned potential PET-OMat"}, "ground_state": {"method": "r²SCAN", "program": "dft", "energy_above_hull_meV_per_atom": 6, "magnetic_order": "none"}, "notes_on_the_results": {"notes": ["The bands are r²SCAN's, corrected by a fit to HSE06's own levels at 67 k-points. Near the edges the fit misses a point that is left out of it by about 4 meV, on average.", "The bands have a gap of 3.34 eV, against a gap of 2.66 eV in r²SCAN with spin–orbit coupling.", "Within 0.3 eV of their bottom, the conduction bands have minima at the zone-boundary point k = (1, 0, 0) (one valley) and at the zone-boundary point k = (1, 0, 0) (one valley, 0.28 eV higher). Here k is in the reciprocal axes of the conventional cell. Valleys with a barrier of under 15 meV between them count as one.", "The remaining notes are on the crystal's structure and ground state.", "The crystal lies 6 meV per atom above another structure of this formula, one from our own calculations in space group P4/m."]}, "run_times": {"this_property": ["r²SCAN+SOC single point with band energies, 7 runs (9 atoms, 81 k-points): from 8 s (bands at 14 k-points) to 21 s (bands at 151 k-points) on 16 vCPUs (AMD EPYC), summing to 1.8 min.", "Gaussian-process model of a hybrid's correction to the bands, 3 runs: 5 to 7 s each on 4 vCPUs (AMD EPYC), summing to 17 s.", "HSE06+SOC single point with band energies, 2 runs (9 atoms, 60 k-points, light settings): 55 s (bands at 20 k-points) and 68 s (bands at 27 k-points) on 16 vCPUs (AMD EPYC).", "BoltzTraP2, band interpolation and Boltzmann transport (9 atoms, 14 bands, 615 irreducible k-points): 17 s on 4 vCPUs (AMD EPYC).", "BoltzTraP2, band interpolation and search for valleys (9 atoms, 14 bands, 615 irreducible k-points): 12 s on 4 vCPUs (AMD EPYC).", "Together these used 65 vCPU-minutes."]}}